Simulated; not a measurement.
{"formula": "Mg5(BO3)3F", "space_group": "Pnma", "property": "doping limits", "method": {"name": "r²SCAN supercells of the charged native defects, at one k-point, corrected for their size, and set against HSE06's band edges", "program": "VASP 6.6.1, with our DFT code for the band edges and the permittivity, and pydefect 0.10.1 for the correction", "known_error": "Where two crystals' limits differed by 0.75 eV or more, the one with the lower value had reached the higher measured carrier density in 26 of 26 p-type pairs, mostly against three oxides, and 36 of 47 n-type ones, and in wide gaps the limits can be too hopeful by 0.7 eV or more."}, "notes": ["The limits are from vacancies of Mg, B, O and F; the vacancy of a whole BO₃ ion; interstitial Mg, B, O and F; the antisites F on O, F on Mg, F on B, O on Mg, O on B, Mg on F, Mg on O, B on F, B on O, B on Mg, O on F and Mg on B. Of the sites of O, only three were calculated. Net charges are in brackets, with any spin. With its electrons paired, each is taken at its usual charges, or, if it has none, at growing charges of both signs, up to one that is too great for it, and beyond 4 only as far as its ions' full charges lead. Unpaired electrons are tried where one of those states has a level for them. A listed state needn't be the defect's stable one anywhere in the gap, and at a high charge may include carriers that the host traps beside it. No molecular ion was calculated as an interstitial. The supercell has 144 atoms, and its images lie 9.1 Å apart. There, at one mean-value k-point, away from Γ, VASP relaxed 235 defect structures with PBEsol, and then, with r²SCAN, each defect's best at each charge that it held. A relaxation stops, often at its first step in the second functional, once it is predicted to gain under 4 meV more in the first or 8 meV in the second, and that gain is counted. One that runs out of steps may have up to 50 meV left. The size correction (after Kumagai and Oba) uses a static permittivity of 6.5 to 7.2 by axis.", "A limit is the Fermi level at which the first of these native defects costs nothing, and says nothing of whether a dopant dissolves or is shallow. The growth may be as rich in F as the element is at 0 K, and isn't limited by the hot gas.", "The remaining notes are on the crystal's structure and ground state.", "The gap in r²SCAN is typically 20 to 30% too narrow, by our tests."], "caution": "Some of these results are doubtful; see the notes after them.", "structure": {"cell": {"a": 10.046, "b": 14.822, "c": 4.528}, "sites": [["Mg", "4c", 0.0808, 0.25, 0.0027], ["Mg", "8d", 0.1312, 0.0571, 0.4996], ["Mg", "8d", 0.1515, 0.6487, 0.4891], ["B", "4c", 0.2223, 0.25, 0.4538], ["B", "8d", 0.0743, 0.576, 0.0354], ["O", "4c", 0.2537, 0.25, 0.7486], ["O", "8d", 0.0079, 0.1352, 0.8112], ["O", "8d", 0.0542, 0.5546, 0.7431], ["O", "8d", 0.1845, 0.5455, 0.194], ["O", "8d", 0.2007, 0.171, 0.2975], ["F", "4c", 0.4427, 0.25, 0.1849]], "relaxed_in": "r²SCAN", "starting_structure": "a calculated one from the Materials Project"}, "values": {"host_band_gap_eV": 7.27, "p_type_limit_above_valence_band_eV": 0.86, "n_type_limit_below_conduction_band_eV": 2.05, "growth_for_these_limits": "the best for each doping", "are_only_lower_bounds": true}, "ground_state": {"method": "r²SCAN", "program": "our DFT code", "energy_above_hull_meV_per_atom": 0, "magnetic_order": "none"}, "notes_on_the_results": {"notes": ["Aligned by the mean electrostatic potential, HSE06's valence-band top lies 0.90 eV below r²SCAN's, and its conduction-band bottom 0.21 eV above r²SCAN's, whose gap is 6.15 eV with the supercell's settings. The chemical potentials are bounded by the crystal's competing phases, calculated in our DFT code with r²SCAN at 0 K, and by O₂ at 1000 K and 1 bar, with free energies from CODATA and the NIST-JANAF tables. Any lower form of its own formula is ignored.", "p-type limit: 0.86 eV, counted from the valence-band top into the gap. With the Fermi level there, the F vacancy (+) and F on O (+) cost nothing. This is in the growth that favours p-type doping most, with chemical potentials, counted from the elements at 0 K, of −4.87 eV for Mg, −5.30 eV for B, −1.10 eV for O and −3.41 eV for F, in equilibrium with O₂ gas at 1000 K and 1 bar and solid Mg₃(BO₃)F₃ from the Materials Project.", "In that growth, with the Fermi level at the valence-band top, the formation energies, in the order in which the donors would pin it, are −0.86 eV for the F vacancy (+), −0.86 eV for F on O (+), −1.65 eV for the O vacancy (2+), −1.46 eV for interstitial Mg (2+), −1.51 eV for the BO₃ vacancy (3+), −1.13 eV for interstitial B (3+), −1.25 eV for Mg on O (4+), −0.82 eV for Mg on F (3+), −0.67 eV for B on F (4+), 0.15 eV for B on O (5+), 1.56 eV for B on F (3+, spin 1/2), 1.83 eV for Mg on O (3+, spin 1/2), 3.07 eV for B on O (4+, spin 1/2), 2.16 eV for the BO₃ vacancy (2+, spin 1/2), 2.44 eV for Mg on F (2+, spin 1/2), 1.27 eV for B on Mg (+), 4.29 eV for B on O (3+), 4.16 eV for Mg on O (2+), 4.36 eV for B on F (2+), 2.40 eV for the O vacancy (+, spin 1/2), 5.45 eV for interstitial B (2+, spin 1/2), 5.89 eV for F on B (2+), 6.55 eV for O on Mg (2+), 7.98 eV for B on O (2+, spin 1/2), 4.22 eV for O on B (+), 5.36 eV for interstitial Mg (+, spin 1/2), 6.76 eV for O on Mg (+, spin 1/2), 6.81 eV for F on B (+, spin 1/2), 7.20 eV for F on Mg (+, spin 1), 7.24 eV for Mg on F (+), 8.51 eV for B on F (+, spin 1/2), 9.73 eV for Mg on O (+, spin 1/2) and 10.24 eV for B on O (+). Around the F vacancy (+), its 3 nearest Mg (at first 1.98 Å away) move about 0.2 Å outwards.", "n-type limit: 2.05 eV, counted from the conduction-band bottom into the gap. With the Fermi level there, O on F (−) costs nothing. This is in the growth that favours n-type doping most, with chemical potentials, counted from the elements at 0 K, of −1.37 eV for Mg, −0.12 eV for B, −4.58 eV for O and −5.16 eV for F, in equilibrium with solid Mg₃(BO₃)F₃ from the Materials Project, solid B₆O from the Materials Project and solid MgO from the Materials Project.", "In that growth, with the Fermi level at the conduction-band bottom, the formation energies, in the order in which the acceptors would pin it, are −2.05 eV for O on F (−), −2.81 eV for the Mg vacancy (2−), −2.06 eV for F on Mg (3−), −1.35 eV for interstitial O (2−), −1.72 eV for the B vacancy (3−), −0.92 eV for F on B (4−), −0.48 eV for O on Mg (4−), 0.07 eV for interstitial F (−), 0.12 eV for Mg on B (−), 1.46 eV for O on B (5−), 0.29 eV for the F vacancy (−), 1.46 eV for B on O (3−), 1.01 eV for the B vacancy (2−, spin 1/2), 1.66 eV for B on F (3−, spin 1/2), 1.69 eV for F on B (3−, spin 1/2), 2.41 eV for B on F (4−), 1.30 eV for B on O (2−, spin 1/2), 2.13 eV for O on Mg (3−, spin 1/2), 2.90 eV for O on B (4−, spin 1/2), 2.52 eV for F on Mg (2−, spin 1/2), 3.83 eV for O on B (3−), 3.23 eV for B on F (2−), 6.81 eV for Mg on O (4−), 5.14 eV for Mg on F (3−), 3.82 eV for O on Mg (2−), 6.67 eV for Mg on O (3−, spin 1/2), 2.25 eV for the Mg vacancy (−, spin 1/2), 2.56 eV for B on O (−), 5.14 eV for Mg on F (2−, spin 1/2), 2.99 eV for interstitial O (−, spin 1/2), 6.67 eV for F on B (2−), 6.73 eV for O on B (2−, spin 1/2), 6.88 eV for Mg on O (2−), 3.99 eV for B on F (−, spin 1/2), 7.09 eV for F on Mg (−), 7.34 eV for Mg on F (−), 7.66 eV for Mg on O (−, spin 1/2), 7.97 eV for O on Mg (−, spin 1/2), 10.23 eV for F on B (−, spin 1/2) and 10.36 eV for O on B (−). Where a defect costs more at a greater charge, by these energies it never takes that charge with the Fermi level in the gap. O on F (−) has 1 B at 1.54 Å and 3 Mg at 1.97 to 2.00 Å, where F had 3 Mg at 1.98 Å, and lies 0.6 Å off the site.", "HSE06 often falls short in a gap this wide. DD-RSH-CAM, a hybrid whose exact exchange follows the crystal's screening in r²SCAN, puts the band edges 9.8 eV apart, by our DFT code and without spin–orbit coupling. In oxides that is often 0.5 eV or more too wide. With its edges in place of HSE06's, the same defects would give a p-type limit of 2.77 eV and an n-type limit of 2.72 eV. That can't be trusted across so large a difference, but the limits from HSE06 are probably too hopeful.", "Interstitial F (+), F on Mg (3+), F on Mg (2+), F on B (4+), F on B (3+), O on Mg (4+), O on Mg (3+), O on B (3+), O on B (2+) and B on Mg (2+) are left out, since each doesn't hold that charge here, and takes electrons from the valence band or from distant atoms. Whether a defect holds a charge was tested only in PBEsol or r²SCAN, so a state that is left out might be held with the Fermi level between r²SCAN's band edge and HSE06's. The p-type limit lies beyond r²SCAN's own band edge, so such a state could pin the Fermi level sooner. One of the runs for each of O on Mg (2+), F on Mg (3−), F on B (4−), O on Mg (4−) and O on B (5−) gave no usable energy, so a cheaper form may have been missed. A hole or an electron in a wide orbital that is made of a band's own states is taken to move with that band's edge from r²SCAN to HSE06. The formation energies above include that change, which is 0.21 eV for interstitial Mg (+, spin 1/2) and 0.21 eV for interstitial B (2+, spin 1/2).", "A self-trapped hole in the perfect crystal, which isn't counted here, costs nothing with the Fermi level 0.96 eV above the valence-band top, so by this method it pins the Fermi level there first."]}, "run_times": {"this_property": ["Our DFT code, r²SCAN single point (72 atoms, 16 k-points): 11 s on 16 vCPUs (AMD EPYC).", "Our DFT code, HSE06 single point with band energies (72 atoms, 8 k-points, bands at 1 k-point): 3.1 min on 32 vCPUs (AMD EPYC).", "Our DFT code, r²SCAN single point with band energies (72 atoms, 32 k-points, bands at 4 k-points): 20 s on 16 vCPUs (AMD EPYC).", "Our DFT code, r²SCAN DFPT Γ-point phonons, permittivity and Born charges with their ground state (72 atoms, 16 k-points, further k-points of its own for the field's response): 5.1 min on 16 vCPUs (AMD EPYC).", "pydefect, finite-size charge corrections, 302 runs: 2 to 5 s each on 4 vCPUs, summing to 16 min.", "Our DFT code, r²SCAN DFPT permittivity and Born charges with their ground state (72 atoms, 16 k-points, further k-points of its own for the field's response): 69 s on 16 vCPUs (AMD EPYC).", "Our DFT code, RPA@r²SCAN dielectric matrix at one q-point with its ground state (72 atoms, 2 k-points, 2,813 empty bands, 100 eV screening cutoff): 6.1 min on 16 vCPUs (AMD EPYC).", "Our DFT code, DD-RSH-CAM single point (72 atoms, 8 k-points): 2.9 min on 32 vCPUs (AMD EPYC).", "Our DFT code, DD-RSH-CAM's screened stand-in single point with band energies (72 atoms, 8 k-points, bands at 1 k-point): 3.5 min on 32 vCPUs (AMD EPYC).", "Its runs, timed or not, include those on the perfect crystal, and any on an element, but not those behind its hull of competing phases."]}}